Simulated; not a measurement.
{"material": "Ta₂AlC on Ge(110)", "family": "metallic compounds on silicon and germanium", "design": {"semiconductor": "Ge", "face": "(110)", "contact": "Ta2AlC"}, "name": "Ta₂AlC on Ge(110)", "semiconductor": "Ge", "semiconductor_face": "(110)", "contact": "Ta2AlC", "contact_structure": "MAX phase", "contact_space_group": "P6_3/mmc", "spin": "none, so any magnetic order is left out", "terminating_element": null, "segregated_element": null, "method": "Periodic cells of alternating semiconductor and contact, each with two interfaces and its own orientation of the contact, which takes the strain. The learned potential PET-MAD chose each cell's endings and arrangement. Our DFT code then relaxed all but the semiconductor's middle in r²SCAN (PAW, 480 eV). A barrier joins r²SCAN's Fermi level to the bulk's HSE06 band edges through the electrostatic potential in that middle, with spin–orbit coupling in the valence edge. It and the interface energy are means of the cell's two interfaces. The interface energy is against the bulk semiconductor and the strained contact, whose strain energy is the learned potential's, at the chemical potentials given, which are in the middle of any range that is left free, and against the pure element for any added atoms. That with no reservoir has each cell at the potentials that favour it least, of those that the two crystals allow. A relaxation has settled once its forces are under 0.12 eV/Å and the next step promises under 0.03 eV, or once they are under 0.35 eV/Å and two steps have gained under 0.03 eV.", "check_against_measurements": {"summary": "This method failed its comparison with measurements on such contacts. Against published barriers of 12 compound contacts on Si and Ge, half of them sputtered nitrides and most with one reading, it was 0.30 eV off (root mean square). The difference between two contacts was 0.36 eV off, which is worse than the 0.26 eV of predicting none, and had the right sign in only 7 of 18 pairs that differ by 0.2 eV or more. Three of the nitrides, including the worst miss, had an amorphous layer at the interface, which the calculation lacks, but it fails without them too. SiGe and interface energies are unchecked. So these values are this method's, and aren't known to be a real contact's.", "properties": {}}, "known_limit": "In the comparison with measurements, six of the seven contacts on Ge whose electron barriers were calculated under 0.35 eV measure 0.49 to 0.60 eV. So a low calculated electron barrier on Ge, or a high one for holes, is probably not a real contact's.", "notes": ["every interface is clean and at 0 K; the search lets the outer 3 to 4 Å of each crystal mix, which for a reactive metal can take up most or all of the contact, as that may be only 11 Å thick", "the search is short and can miss the lowest arrangement, and the barriers have no image lowering or band bending", "the k-mesh is shifted to leave out the zone's centre, so states at a band's very edge aren't sampled; a negative barrier means that the Fermi level lies in the band, and its size is rough", "VASP supplied the band edges' small steps from the k-mesh to the true extrema, and the spin–orbit shift"], "caution": "Some of these results are doubtful; see the notes after them.", "electron_barrier_eV": 0.29, "hole_barrier_eV": 0.36, "hse06_band_gap_eV": 0.65, "interface_energy_J_per_m2": 0.54, "interface_energy_with_no_reservoir_J_per_m2": 1.31, "values_are": "means over the cells", "cells_without_a_result": 0, "barrier_standard_error_eV": 0.08, "barrier_standard_error_is": "from the 0.14 eV by which such a contact's cells usually scatter", "chemical_potentials_against_the_elements_eV": {"Ge": 0.0, "Ta": -0.41, "Al": -0.83, "C": -0.83}, "cells": [{"contact_face": "(0001)", "contact_strains_percent": [3.8, -2.6], "area_angstrom2": 91.1, "formula": "C44Al33Ge106Ta88", "electron_barrier_eV": 0.19, "hole_barrier_eV": 0.46, "interface_energy_J_per_m2": 0.59, "k_mesh": [4, 2, 1], "largest_force_eV_per_angstrom": 0.063, "relaxation_settled": true, "thickest_mixed_layer_angstrom": 0.0, "contact_atoms": 165, "contact_atoms_over_3.6_angstrom_from_the_semiconductors": 135, "structure_from_the_learned_potential": {"lattice_angstrom": [[8.027, 0.0, 0.0], [0.0, 11.351, 0.0], [-0.009, 5.667, 52.155]], "species": ["Ta", "Ta", "Ta", "Ta", "Ta", "Ta", "Ta", "Ta", "Ta", "Ta", "Ta", "C", "C", "C", "C", "C", "C", "C", "C", "C", "C", "C", "Ta", "Ta", "Ta", "Ta", "Ta", "Ta", "Ta", "Ta", "Ta", "Ta", "Ta", "Ge", "Ge", "Ge", "Ge", "Ge", "Ge", "Ge", "Ge", "Ge", "Ge", "Ge", "Ge", "Ge", "Ge", "Ge", "Ge", "Ge", "Ge", "Ge", "Ge", "Ge", "Ge", "Ge", "Ge", "Ge", "Ge", "Ge", "Ge", "Ge", "Ge", "Ge", "Ge", "Ge", "Ge", "Ge", "Ge", "Ge", "Ge", "Ge", "Ge", "Ge", "Ge", "Ge", "Ge", "Ge", "Ge", "Ge", "Ge", "Ge", "Ge", "Ge", "Ge", "Ge", "Ge", "Ge", "Ge", "Ge", "Ge", "Ge", "Ge", "Ge", "Ge", "Ge", "Ge", "Ge", "Ge", "Ge", "Ge", "Ge", "Ge", "Ge", "Ge", "Ge", "Ge", "Ge", "Ge", "Ge", "Ge", "Ge", "Ge", "Ge", "Ge", "Ge", "Ge", "Ge", "Ge", "Ge", "Ge", "Ge", "Ge", "Ge", "Ge", "Ge", "Ge", "Ge", "Ge", "Ge", "Ge", "Ge", "Ge", "Ge", "Ge", "Ge", "Ge", "Ge", "Ge", "Ta", "Ta", "Ta", "Ta", "Ta", "Ta", "Ta", "Ta", "Ta", "Ta", "Ta", "C", "C", "C", "C", "C", "C", "C", "C", "C", "C", "C", "Ta", "Ta", "Ta", "Ta", "Ta", "Ta", "Ta", "Ta", "Ta", "Ta", "Ta", "Al", "Al", "Al", "Al", "Al", "Al", "Al", "Al", "Al", "Al", "Al", "Ta", "Ta", "Ta", "Ta", "Ta", "Ta", "Ta", "Ta", "Ta", "Ta", "Ta", "C", "C", "C", "C", "C", "C", "C", "C", "C", "C", "C", "Ta", "Ta", "Ta", "Ta", "Ta", "Ta", "Ta", "Ta", "Ta", "Ta", "Ta", "Al", "Al", "Al", "Al", "Al", "Al", "Al", "Al", "Al", "Al", "Al", "Ta", "Ta", "Ta", "Ta", "Ta", "Ta", "Ta", "Ta", "Ta", "Ta", "Ta", "C", "C", "C", "C", "C", "C", "C", "C", "C", "C", "C", "Ta", "Ta", "Ta", "Ta", "Ta", "Ta", "Ta", "Ta", "Ta", "Ta", "Ta", "Al", "Al", "Al", "Al", "Al", "Al", "Al", "Al", "Al", "Al", "Al"], "cartesian_positions_angstrom": [[2.1, 9.619, -16.95], [5.033, 10.679, -16.924], [7.919, 0.348, -16.916], [7.223, 8.571, -16.914], [4.285, 7.539, -16.909], [6.484, 5.477, -16.876], [1.372, 6.486, -16.879], [2.834, 1.384, -16.878], [5.742, 2.391, -16.872], [0.654, 3.426, -16.86], [3.555, 4.445, -16.857], [3.832, 9.292, -15.711], [6.023, 7.216, -15.697], [1.618, 11.327, -15.688], [0.908, 8.21, -15.671], [6.738, 10.326, -15.674], [4.56, 1.038, -15.627], [0.192, 5.151, -15.616], [7.464, 2.034, -15.61], [3.09, 6.158, -15.607], [5.26, 4.107, -15.597], [2.358, 3.106, -15.591], [0.452, 9.951, -14.479], [5.546, 8.945, -14.462], [2.628, 7.938, -14.462], [3.349, 10.956, -14.46], [6.998, 3.771, -14.427], [1.171, 1.666, -14.391], [4.816, 5.872, -14.384], [7.695, 6.851, -14.329], [6.246, 0.666, -14.318], [4.054, 2.726, -14.309], [1.893, 4.831, -14.274], [8.019, 0.031, -12.388], [5.786, 7.476, -12.368], [4.896, 10.48, -12.338], [1.286, 7.412, -12.312], [2.194, 9.813, -12.314], [5.944, 2.609, -12.246], [3.999, 4.513, -12.237], [2.022, 2.764, -12.165], [0.073, 4.493, -12.145], [4.268, 0.028, -10.112], [2.234, 1.498, -10.043], [5.898, 6.962, -10.011], [3.888, 5.562, -10.009], [0.107, 0.264, -9.995], [1.839, 6.928, -9.99], [6.112, 1.635, -9.967], [7.885, 5.527, -9.915], [0.008, 9.963, -8.113], [2.005, 8.518, -8.093], [4.036, 9.948, -8.09], [6.019, 8.508, -8.08], [2.045, 2.817, -7.997], [3.978, 4.254, -7.967], [8.028, 4.172, -7.938], [5.985, 2.901, -7.935], [6.02, 7.095, -6.02], [6.02, 1.419, -6.02], [2.007, 7.095, -6.02], [2.007, 1.419, -6.02], [0.0, 0.0, -6.02], [0.0, 5.676, -6.02], [4.013, 0.0, -6.02], [4.013, 5.676, -6.02], [0.0, 9.932, -4.013], [0.0, 4.257, -4.013], [4.013, 9.932, -4.013], [4.013, 4.257, -4.013], [2.007, 2.838, -4.013], [2.007, 8.514, -4.013], [6.02, 2.838, -4.013], [6.02, 8.514, -4.013], [2.007, 1.419, -2.007], [2.007, 7.095, -2.007], [6.02, 1.419, -2.007], [6.02, 7.095, -2.007], [4.013, 5.676, -2.007], [4.013, 0.0, -2.007], [0.0, 5.676, -2.007], [0.0, 0.0, -2.007], [4.013, 4.257, 0.0], [4.013, 9.932, 0.0], [0.0, 4.257, 0.0], [0.0, 9.932, 0.0], [6.02, 8.514, 0.0], [6.02, 2.838, 0.0], [2.007, 8.514, 0.0], [2.007, 2.838, 0.0], [6.02, 7.095, 2.007], [6.02, 1.419, 2.007], [2.007, 7.095, 2.007], [2.007, 1.419, 2.007], [0.0, 0.0, 2.007], [0.0, 5.676, 2.007], [4.013, 0.0, 2.007], [4.013, 5.676, 2.007], [0.0, 9.932, 4.013], [0.0, 4.257, 4.013], [4.013, 9.932, 4.013], [4.013, 4.257, 4.013], [2.007, 2.838, 4.013], [2.007, 8.514, 4.013], [6.02, 2.838, 4.013], [6.02, 8.514, 4.013], [2.007, 1.419, 6.02], [2.007, 7.095, 6.02], [6.02, 1.419, 6.02], [6.02, 7.095, 6.02], [4.013, 5.676, 6.02], [4.013, 0.0, 6.02], [0.0, 5.676, 6.02], [0.0, 0.0, 6.02], [5.98, 8.576, 7.935], [8.023, 9.846, 7.938], [3.974, 9.931, 7.97], [2.042, 8.492, 7.998], [6.016, 2.834, 8.08], [4.032, 4.27, 8.09], [2.002, 2.838, 8.095], [0.007, 4.285, 8.112], [7.878, 11.199, 9.916], [6.112, 7.304, 9.963], [1.832, 1.248, 9.994], [0.107, 5.936, 9.997], [5.895, 1.288, 10.014], [3.884, 11.237, 10.015], [2.231, 7.174, 10.049], [4.264, 5.701, 10.113], [0.052, 10.166, 12.143], [2.01, 8.441, 12.163], [4.001, 10.171, 12.231], [5.94, 8.275, 12.241], [2.184, 4.148, 12.294], [1.266, 1.759, 12.308], [4.901, 4.786, 12.328], [5.785, 1.804, 12.367], [8.012, 5.703, 12.386], [1.888, 10.496, 14.268], [4.052, 8.397, 14.307], [6.24, 6.338, 14.315], [7.691, 1.168, 14.325], [4.81, 0.189, 14.379], [1.165, 7.342, 14.388], [6.993, 9.441, 14.424], [2.626, 2.255, 14.452], [3.346, 5.277, 14.453], [5.539, 3.265, 14.46], [0.451, 4.27, 14.47], [2.353, 8.775, 15.588], [5.255, 9.776, 15.595], [3.085, 0.474, 15.599], [7.459, 7.704, 15.608], [0.186, 10.818, 15.613], [4.554, 6.707, 15.622], [0.905, 2.525, 15.661], [6.734, 4.642, 15.665], [1.613, 5.646, 15.68], [6.018, 1.533, 15.689], [3.826, 3.61, 15.702], [3.552, 10.115, 16.853], [0.651, 9.097, 16.859], [5.739, 8.061, 16.869], [1.371, 0.804, 16.872], [2.831, 7.055, 16.872], [6.481, 11.148, 16.873], [4.283, 1.858, 16.904], [7.222, 2.889, 16.907], [7.915, 6.018, 16.91], [5.031, 4.998, 16.917], [2.097, 3.938, 16.941], [4.737, 0.11, 19.114], [1.823, 10.438, 19.116], [6.933, 9.416, 19.113], [5.472, 3.22, 19.124], [2.543, 2.166, 19.126], [7.664, 1.142, 19.119], [6.196, 6.35, 19.132], [3.282, 5.321, 19.127], [0.352, 4.264, 19.133], [4.009, 8.396, 19.116], [1.1, 7.379, 19.12], [6.472, 11.152, 21.352], [3.554, 10.122, 21.356], [0.634, 9.092, 21.356], [7.202, 2.896, 21.35], [4.285, 1.864, 21.349], [1.365, 0.831, 21.353], [7.933, 5.998, 21.351], [5.013, 4.964, 21.349], [2.096, 3.93, 21.348], [5.742, 8.063, 21.355], [2.823, 7.031, 21.356], [6.005, 1.527, 22.596], [3.086, 0.496, 22.598], [0.166, 10.815, 22.6], [6.735, 4.624, 22.593], [3.817, 3.591, 22.594], [0.898, 2.56, 22.595], [7.463, 7.72, 22.598], [4.545, 6.688, 22.597], [1.627, 5.655, 22.595], [5.274, 9.785, 22.6], [2.355, 8.753, 22.601], [4.803, 0.157, 23.846], [1.884, 10.476, 23.847], [6.991, 9.444, 23.848], [5.533, 3.252, 23.843], [2.614, 2.221, 23.844], [7.722, 1.189, 23.845], [6.262, 6.347, 23.844], [3.344, 5.315, 23.844], [0.425, 4.284, 23.843], [4.073, 8.411, 23.847], [1.154, 7.379, 23.846], [6.534, 11.178, 26.076], [3.615, 10.144, 26.076], [0.696, 9.111, 26.076], [7.263, 2.922, 26.076], [4.344, 1.891, 26.076], [1.426, 0.859, 26.076], [7.992, 6.013, 26.076], [5.074, 4.983, 26.076], [2.154, 3.952, 26.076], [5.804, 8.077, 26.076], [2.885, 7.045, 26.076], [4.802, 0.16, 28.304], [1.883, 10.479, 28.302], [6.991, 9.446, 28.302], [5.532, 3.255, 28.307], [2.614, 2.223, 28.306], [7.721, 1.192, 28.305], [6.262, 6.349, 28.306], [3.343, 5.317, 28.306], [0.424, 4.286, 28.307], [4.072, 8.414, 28.303], [1.153, 7.381, 28.304], [6.003, 1.527, 29.549], [3.084, 0.496, 29.548], [0.164, 10.815, 29.545], [6.734, 4.624, 29.553], [3.815, 3.591, 29.552], [0.896, 2.56, 29.552], [7.462, 7.72, 29.547], [4.544, 6.688, 29.549], [1.625, 5.655, 29.551], [5.272, 9.785, 29.545], [2.354, 8.753, 29.545], [6.474, 11.154, 30.797], [3.555, 10.124, 30.794], [0.636, 9.094, 30.793], [7.204, 2.898, 30.799], [4.286, 1.865, 30.8], [1.366, 0.833, 30.796], [7.935, 6.001, 30.799], [5.015, 4.966, 30.8], [2.098, 3.932, 30.802], [5.744, 8.066, 30.794], [2.825, 7.034, 30.794], [4.736, 0.108, 33.039], [1.819, 10.435, 33.038], [6.932, 9.416, 33.041], [5.469, 3.218, 33.028], [2.541, 2.163, 33.025], [7.66, 1.139, 33.034], [6.193, 6.351, 33.021], [3.279, 5.322, 33.025], [0.349, 4.263, 33.019], [4.007, 8.395, 33.038], [1.098, 7.381, 33.033]]}, "structure_relaxed_in_r2scan": {"lattice_angstrom": [[8.027, 0.0, 0.0], [0.0, 11.351, 0.0], [0.009, 5.677, 52.1]], "species": ["Ta", "Ta", "Ta", "Ta", "Ta", "Ta", "Ta", "Ta", "Ta", "Ta", "Ta", "C", "C", "C", "C", "C", "C", "C", "C", "C", "C", "C", "Ta", "Ta", "Ta", "Ta", "Ta", "Ta", "Ta", "Ta", "Ta", "Ta", "Ta", "Ge", "Ge", "Ge", "Ge", "Ge", "Ge", "Ge", "Ge", "Ge", "Ge", "Ge", "Ge", "Ge", "Ge", "Ge", "Ge", "Ge", "Ge", "Ge", "Ge", "Ge", "Ge", "Ge", "Ge", "Ge", "Ge", "Ge", "Ge", "Ge", "Ge", "Ge", "Ge", "Ge", "Ge", "Ge", "Ge", "Ge", "Ge", "Ge", "Ge", "Ge", "Ge", "Ge", "Ge", "Ge", "Ge", "Ge", "Ge", "Ge", "Ge", "Ge", "Ge", "Ge", "Ge", "Ge", "Ge", "Ge", "Ge", "Ge", "Ge", "Ge", "Ge", "Ge", "Ge", "Ge", "Ge", "Ge", "Ge", "Ge", "Ge", "Ge", "Ge", "Ge", "Ge", "Ge", "Ge", "Ge", "Ge", "Ge", "Ge", "Ge", "Ge", "Ge", "Ge", "Ge", "Ge", "Ge", "Ge", "Ge", "Ge", "Ge", "Ge", "Ge", "Ge", "Ge", "Ge", "Ge", "Ge", "Ge", "Ge", "Ge", "Ge", "Ge", "Ge", "Ge", "Ge", "Ta", "Ta", "Ta", "Ta", "Ta", "Ta", "Ta", "Ta", "Ta", "Ta", "Ta", "C", "C", "C", "C", "C", "C", "C", "C", "C", "C", "C", "Ta", "Ta", "Ta", "Ta", "Ta", "Ta", "Ta", "Ta", "Ta", "Ta", "Ta", "Al", "Al", "Al", "Al", "Al", "Al", "Al", "Al", "Al", "Al", "Al", "Ta", "Ta", "Ta", "Ta", "Ta", "Ta", "Ta", "Ta", "Ta", "Ta", "Ta", "C", "C", "C", "C", "C", "C", "C", "C", "C", "C", "C", "Ta", "Ta", "Ta", "Ta", "Ta", "Ta", "Ta", "Ta", "Ta", "Ta", "Ta", "Al", "Al", "Al", "Al", "Al", "Al", "Al", "Al", "Al", "Al", "Al", "Ta", "Ta", "Ta", "Ta", "Ta", "Ta", "Ta", "Ta", "Ta", "Ta", "Ta", "C", "C", "C", "C", "C", "C", "C", "C", "C", "C", "C", "Ta", "Ta", "Ta", "Ta", "Ta", "Ta", "Ta", "Ta", "Ta", "Ta", "Ta", "Al", "Al", "Al", "Al", "Al", "Al", "Al", "Al", "Al", "Al", "Al"], "cartesian_positions_angstrom": [[2.091, 9.611, -16.945], [5.011, 10.653, -16.911], [7.9, 0.326, -16.904], [7.208, 8.546, -16.905], [4.27, 7.526, -16.899], [6.455, 5.466, -16.892], [1.355, 6.469, -16.871], [2.807, 1.365, -16.888], [5.718, 2.379, -16.87], [0.621, 3.408, -16.885], [3.54, 4.435, -16.844], [3.814, 9.286, -15.69], [6.016, 7.204, -15.654], [1.594, 11.324, -15.677], [0.898, 8.203, -15.668], [6.721, 10.308, -15.666], [4.53, 1.038, -15.634], [0.161, 5.134, -15.623], [7.439, 2.034, -15.621], [3.061, 6.141, -15.6], [5.249, 4.103, -15.598], [2.333, 3.089, -15.616], [0.434, 9.947, -14.491], [5.54, 8.929, -14.446], [2.616, 7.921, -14.464], [3.334, 10.979, -14.463], [6.988, 3.774, -14.445], [1.151, 1.689, -14.396], [4.797, 5.871, -14.378], [7.707, 6.837, -14.315], [6.21, 0.663, -14.343], [4.033, 2.733, -14.308], [1.866, 4.778, -14.287], [7.888, -0.049, -12.391], [5.921, 7.479, -12.354], [4.873, 10.484, -12.342], [1.347, 7.43, -12.293], [2.204, 9.832, -12.3], [5.982, 2.463, -12.304], [3.959, 4.618, -12.257], [2.068, 2.734, -12.183], [0.077, 4.513, -12.182], [4.25, 0.017, -10.083], [2.233, 1.502, -10.04], [5.917, 6.958, -9.988], [3.895, 5.579, -9.987], [0.098, 0.281, -10.002], [1.827, 6.91, -9.964], [6.091, 1.633, -9.965], [7.882, 5.493, -9.922], [0.008, 9.979, -8.114], [1.992, 8.517, -8.091], [4.036, 9.934, -8.076], [6.03, 8.514, -8.07], [2.051, 2.812, -7.989], [3.979, 4.26, -7.96], [8.034, 4.164, -7.932], [5.981, 2.903, -7.93], [6.02, 7.095, -6.02], [6.02, 1.419, -6.02], [2.007, 7.095, -6.02], [2.007, 1.419, -6.02], [0.0, 0.0, -6.02], [0.0, 5.676, -6.02], [4.013, 0.0, -6.02], [4.013, 5.676, -6.02], [0.0, 9.932, -4.013], [0.0, 4.257, -4.013], [4.013, 9.932, -4.013], [4.013, 4.257, -4.013], [2.007, 2.838, -4.013], [2.007, 8.514, -4.013], [6.02, 2.838, -4.013], [6.02, 8.514, -4.013], [2.007, 1.419, -2.007], [2.007, 7.095, -2.007], [6.02, 1.419, -2.007], [6.02, 7.095, -2.007], [4.013, 5.676, -2.007], [4.013, 0.0, -2.007], [0.0, 5.676, -2.007], [0.0, 0.0, -2.007], [4.013, 4.257, 0.0], [4.013, 9.932, 0.0], [0.0, 4.257, 0.0], [0.0, 9.932, 0.0], [6.02, 8.514, 0.0], [6.02, 2.838, 0.0], [2.007, 8.514, 0.0], [2.007, 2.838, 0.0], [6.02, 7.095, 2.007], [6.02, 1.419, 2.007], [2.007, 7.095, 2.007], [2.007, 1.419, 2.007], [0.0, 0.0, 2.007], [0.0, 5.676, 2.007], [4.013, 0.0, 2.007], [4.013, 5.676, 2.007], [0.0, 9.932, 4.013], [0.0, 4.257, 4.013], [4.013, 9.932, 4.013], [4.013, 4.257, 4.013], [2.007, 2.838, 4.013], [2.007, 8.514, 4.013], [6.02, 2.838, 4.013], [6.02, 8.514, 4.013], [2.007, 1.419, 6.02], [2.007, 7.095, 6.02], [6.02, 1.419, 6.02], [6.02, 7.095, 6.02], [4.013, 5.676, 6.02], [4.013, 0.0, 6.02], [0.0, 5.676, 6.02], [0.0, 0.0, 6.02], [5.982, 8.579, 7.931], [8.036, 9.84, 7.934], [3.981, 9.937, 7.963], [2.053, 8.488, 7.99], [6.033, 2.839, 8.071], [4.038, 4.258, 8.077], [1.994, 2.842, 8.092], [0.011, 4.303, 8.115], [7.886, 11.168, 9.926], [6.094, 7.309, 9.967], [1.83, 1.235, 9.968], [0.102, 5.958, 10.005], [5.922, 1.283, 9.992], [3.898, 11.256, 9.992], [2.237, 7.178, 10.043], [4.254, 5.692, 10.085], [0.084, 10.183, 12.185], [2.072, 8.411, 12.187], [3.966, 10.294, 12.262], [5.987, 8.138, 12.309], [2.211, 4.159, 12.307], [1.35, 1.76, 12.296], [4.878, 4.808, 12.347], [5.93, 1.806, 12.359], [7.895, 5.632, 12.396], [1.871, 10.454, 14.295], [4.039, 8.408, 14.314], [6.216, 6.338, 14.349], [7.713, 1.162, 14.32], [4.803, 0.195, 14.384], [1.158, 7.364, 14.402], [6.994, 9.45, 14.451], [2.622, 2.244, 14.47], [3.34, 5.303, 14.47], [5.546, 3.253, 14.453], [0.44, 4.272, 14.496], [2.34, 8.764, 15.622], [5.256, 9.779, 15.604], [3.067, 0.466, 15.607], [7.446, 7.71, 15.627], [0.167, 10.81, 15.629], [4.537, 6.714, 15.641], [0.904, 2.528, 15.674], [6.727, 4.632, 15.673], [1.6, 5.649, 15.683], [6.022, 1.528, 15.661], [3.82, 3.61, 15.697], [3.546, 10.111, 16.852], [0.627, 9.083, 16.892], [5.725, 8.055, 16.877], [1.362, 0.794, 16.878], [2.813, 7.04, 16.895], [6.462, 11.142, 16.899], [4.276, 1.85, 16.906], [7.215, 2.87, 16.912], [7.906, 6.001, 16.91], [5.018, 4.977, 16.918], [2.098, 3.935, 16.951], [4.709, 0.109, 19.113], [1.8, 10.446, 19.113], [6.898, 9.412, 19.114], [5.426, 3.22, 19.122], [2.521, 2.165, 19.121], [7.637, 1.147, 19.119], [6.172, 6.351, 19.128], [3.255, 5.324, 19.126], [0.321, 4.266, 19.13], [3.983, 8.404, 19.115], [1.071, 7.364, 19.119], [6.468, 11.148, 21.339], [3.548, 10.117, 21.345], [0.63, 9.087, 21.342], [7.197, 2.89, 21.339], [4.28, 1.857, 21.339], [1.361, 0.826, 21.344], [7.929, 5.993, 21.341], [5.011, 4.96, 21.338], [2.092, 3.925, 21.333], [5.737, 8.056, 21.345], [2.82, 7.028, 21.342], [5.998, 1.523, 22.587], [3.08, 0.492, 22.59], [0.159, 10.812, 22.59], [6.729, 4.622, 22.583], [3.81, 3.589, 22.583], [0.891, 2.558, 22.583], [7.457, 7.718, 22.59], [4.539, 6.685, 22.588], [1.622, 5.652, 22.584], [5.268, 9.782, 22.591], [2.348, 8.75, 22.593], [4.799, 0.159, 23.836], [1.879, 10.477, 23.838], [6.988, 9.444, 23.836], [5.53, 3.253, 23.831], [2.609, 2.223, 23.832], [7.718, 1.19, 23.834], [6.258, 6.347, 23.834], [3.34, 5.316, 23.831], [0.422, 4.285, 23.832], [4.069, 8.411, 23.838], [1.15, 7.38, 23.835], [6.56, 11.176, 26.055], [3.638, 10.142, 26.055], [0.718, 9.105, 26.055], [7.284, 2.922, 26.055], [4.368, 1.892, 26.055], [1.449, 0.86, 26.055], [8.016, 6.01, 26.055], [5.095, 4.98, 26.055], [2.177, 3.95, 26.055], [5.827, 8.076, 26.055], [2.908, 7.042, 26.055], [4.8, 0.159, 28.274], [1.88, 10.477, 28.271], [6.988, 9.445, 28.273], [5.531, 3.253, 28.279], [2.61, 2.224, 28.278], [7.719, 1.19, 28.275], [6.259, 6.347, 28.275], [3.341, 5.316, 28.278], [0.423, 4.285, 28.278], [4.069, 8.412, 28.272], [1.151, 7.38, 28.275], [5.999, 1.524, 29.523], [3.081, 0.493, 29.519], [0.16, 10.812, 29.52], [6.731, 4.622, 29.527], [3.812, 3.589, 29.527], [0.892, 2.558, 29.526], [7.458, 7.718, 29.52], [4.54, 6.686, 29.522], [1.623, 5.653, 29.526], [5.269, 9.782, 29.519], [2.35, 8.75, 29.517], [6.47, 11.148, 30.77], [3.549, 10.117, 30.764], [0.632, 9.087, 30.768], [7.198, 2.89, 30.77], [4.281, 1.857, 30.77], [1.362, 0.826, 30.765], [7.931, 5.994, 30.769], [5.012, 4.96, 30.772], [2.093, 3.925, 30.776], [5.738, 8.056, 30.764], [2.821, 7.028, 30.768], [4.711, 0.11, 32.996], [1.802, 10.447, 32.995], [6.9, 9.412, 32.994], [5.428, 3.221, 32.986], [2.522, 2.165, 32.988], [7.638, 1.148, 32.989], [6.174, 6.351, 32.981], [3.257, 5.325, 32.982], [0.323, 4.266, 32.979], [3.985, 8.404, 32.993], [1.074, 7.365, 32.989]]}}, {"contact_face": "(0001)", "contact_strains_percent": [6.5, -2.1], "area_angstrom2": 68.3, "formula": "C24Al16Ge81Ta48", "electron_barrier_eV": 0.25, "hole_barrier_eV": 0.4, "interface_energy_J_per_m2": 0.57, "k_mesh": [6, 2, 1], "largest_force_eV_per_angstrom": 0.246, "relaxation_settled": false, "thickest_mixed_layer_angstrom": 0.0, "contact_atoms": 88, "contact_atoms_over_3.6_angstrom_from_the_semiconductors": 70, "structure_from_the_learned_potential": {"lattice_angstrom": [[0.0, 5.676, 0.0], [-12.04, 0.0, 0.0], [6.014, 0.901, 44.835]], "species": ["Ta", "Ta", "Ta", "Ta", "Ta", "Ta", "Ta", "Ta", "C", "C", "C", "C", "C", "C", "C", "C", "Ta", "Ta", "Ta", "Ta", "Ta", "Ta", "Ta", "Ta", "Ge", "Ge", "Ge", "Ge", "Ge", "Ge", "Ge", "Ge", "Ge", "Ge", "Ge", "Ge", "Ge", "Ge", "Ge", "Ge", "Ge", "Ge", "Ge", "Ge", "Ge", "Ge", "Ge", "Ge", "Ge", "Ge", "Ge", "Ge", "Ge", "Ge", "Ge", "Ge", "Ge", "Ge", "Ge", "Ge", "Ge", "Ge", "Ge", "Ge", "Ge", "Ge", "Ge", "Ge", "Ge", "Ge", "Ge", "Ge", "Ge", "Ge", "Ge", "Ge", "Ge", "Ge", "Ge", "Ge", "Ge", "Ge", "Ge", "Ge", "Ge", "Ge", "Ge", "Ge", "Ge", "Ge", "Ge", "Ge", "Ge", "Ge", "Ge", "Ge", "Ge", "Ge", "Ge", "Ge", "Ge", "Ge", "Ge", "Ge", "Ge", "Ta", "Ta", "Ta", "Ta", "Ta", "Ta", "Ta", "Ta", "C", "C", "C", "C", "C", "C", "C", "C", "Ta", "Ta", "Ta", "Ta", "Ta", "Ta", "Ta", "Ta", "Al", "Al", "Al", "Al", "Al", "Al", "Al", "Al", "Ta", "Ta", "Ta", "Ta", "Ta", "Ta", "Ta", "Ta", "C", "C", "C", "C", "C", "C", "C", "C", "Ta", "Ta", "Ta", "Ta", "Ta", "Ta", "Ta", "Ta", "Al", "Al", "Al", "Al", "Al", "Al", "Al", "Al"], "cartesian_positions_angstrom": [[-2.016, 4.972, -16.854], [-3.546, 2.107, -16.831], [-0.487, 2.107, -16.829], [-5.064, 4.942, -16.783], [-11.01, 4.943, -16.781], [-6.556, 2.095, -16.745], [-9.519, 2.097, -16.744], [-8.037, 4.932, -16.726], [-2.015, 3.064, -15.661], [-3.515, 0.25, -15.625], [-0.515, 0.251, -15.622], [-5.037, 3.044, -15.559], [-11.033, 3.047, -15.556], [-6.539, 0.222, -15.496], [-9.531, 0.224, -15.496], [-8.034, 3.066, -15.478], [-3.486, 4.049, -14.439], [-0.544, 4.049, -14.438], [-2.015, 1.228, -14.382], [-4.981, 1.16, -14.325], [-11.086, 1.164, -14.323], [-6.504, 4.007, -14.245], [-9.559, 4.012, -14.245], [-8.034, 1.191, -14.235], [-0.475, 2.333, -12.295], [-2.025, 5.03, -12.318], [-3.57, 2.334, -12.288], [-8.029, 5.056, -12.272], [-6.337, 2.158, -12.236], [-9.756, 2.188, -12.229], [-4.821, 4.679, -12.197], [-11.246, 4.701, -12.207], [-2.002, 1.488, -10.3], [-4.118, 5.706, -10.041], [-11.934, 5.701, -10.033], [-8.03, 5.622, -9.907], [-6.124, 1.44, -9.911], [-9.935, 1.441, -9.908], [-2.005, 2.799, -8.115], [-3.992, 4.254, -8.054], [-0.017, 4.251, -8.048], [-6.009, 2.882, -7.975], [-10.041, 2.88, -7.972], [-8.026, 4.213, -7.956], [-2.007, 1.419, -6.02], [-10.033, 1.419, -6.02], [-6.02, 1.419, -6.02], [0.0, 0.0, -6.02], [-8.027, 0.0, -6.02], [-4.013, 0.0, -6.02], [0.0, 4.257, -4.013], [-8.027, 4.257, -4.013], [-4.013, 4.257, -4.013], [-10.033, 2.838, -4.013], [-6.02, 2.838, -4.013], [-2.007, 2.838, -4.013], [-10.033, 1.419, -2.007], [-6.02, 1.419, -2.007], [-2.007, 1.419, -2.007], [-8.027, 0.0, -2.007], [-4.013, 0.0, -2.007], [0.0, 0.0, -2.007], [-8.027, 4.257, 0.0], [-4.013, 4.257, 0.0], [0.0, 4.257, 0.0], [-6.02, 2.838, 0.0], [-2.007, 2.838, 0.0], [-10.033, 2.838, 0.0], [-6.02, 1.419, 2.007], [-2.007, 1.419, 2.007], [-10.033, 1.419, 2.007], [-4.013, 0.0, 2.007], [0.0, 0.0, 2.007], [-8.027, 0.0, 2.007], [-4.013, 4.257, 4.013], [0.0, 4.257, 4.013], [-8.027, 4.257, 4.013], [-2.007, 2.838, 4.013], [-10.033, 2.838, 4.013], [-6.02, 2.838, 4.013], [-2.007, 1.419, 6.02], [-10.033, 1.419, 6.02], [-6.02, 1.419, 6.02], [0.0, 0.0, 6.02], [-8.027, 0.0, 6.02], [-4.013, 0.0, 6.02], [0.013, 4.205, 7.972], [-4.03, 4.209, 7.97], [-2.01, 2.876, 7.965], [-6.047, 2.839, 8.048], [-10.008, 2.836, 8.052], [-8.028, 4.304, 8.12], [-0.07, 5.651, 9.903], [-3.956, 5.654, 9.902], [-2.011, 1.437, 9.899], [-5.956, 1.403, 10.042], [-10.106, 1.395, 10.049], [-8.025, 5.575, 10.323], [-3.823, 4.811, 12.182], [-0.23, 4.827, 12.188], [-5.315, 2.373, 12.212], [-10.756, 2.36, 12.218], [-2.006, 1.951, 12.261], [-9.58, 4.685, 12.312], [-6.519, 4.695, 12.316], [-0.494, 3.032, 14.206], [-3.537, 3.025, 14.205], [-2.017, 0.165, 14.202], [-5.075, 0.223, 14.291], [-10.999, 0.222, 14.298], [-8.04, 0.106, 14.383], [-6.572, 2.992, 14.433], [-9.506, 2.995, 14.436], [-2.017, 3.967, 15.442], [-3.509, 1.14, 15.463], [-0.526, 1.141, 15.465], [-5.032, 3.979, 15.519], [-11.042, 3.98, 15.527], [-6.535, 1.112, 15.607], [-9.54, 1.113, 15.612], [-8.037, 4.003, 15.652], [-2.019, 2.11, 16.694], [-3.506, 4.936, 16.704], [-0.533, 4.936, 16.707], [-4.983, 2.093, 16.758], [-11.095, 2.093, 16.762], [-6.498, 4.94, 16.809], [-9.577, 4.94, 16.813], [-8.037, 2.076, 16.827], [-11.107, 0.254, 18.975], [-9.588, 3.072, 18.986], [-2.027, 0.256, 18.95], [-0.55, 3.101, 18.961], [-4.985, 0.255, 18.975], [-3.503, 3.102, 18.96], [-8.043, 0.233, 18.994], [-6.5, 3.074, 18.986], [-11.06, 2.099, 21.183], [-9.553, 4.936, 21.18], [-2.023, 2.099, 21.181], [-0.524, 4.938, 21.184], [-5.026, 2.099, 21.182], [-3.523, 4.938, 21.184], [-8.043, 2.098, 21.177], [-6.532, 4.936, 21.18], [-0.52, 1.132, 22.404], [-11.055, 3.97, 22.404], [-3.522, 1.132, 22.404], [-2.021, 3.968, 22.405], [-6.533, 1.132, 22.403], [-5.026, 3.97, 22.404], [-9.548, 1.132, 22.403], [-8.041, 3.971, 22.403], [-11.058, 0.171, 23.628], [-9.552, 3.01, 23.63], [-2.022, 0.169, 23.63], [-0.521, 3.007, 23.629], [-5.025, 0.17, 23.628], [-3.522, 3.007, 23.629], [-8.042, 0.172, 23.633], [-6.532, 3.01, 23.629], [-11.099, 2.003, 25.841], [-9.586, 4.863, 25.828], [-2.026, 1.995, 25.857], [-0.546, 4.838, 25.854], [-4.991, 2.003, 25.84], [-3.506, 4.839, 25.854], [-8.043, 2.033, 25.819], [-6.501, 4.862, 25.828]]}, "structure_relaxed_in_r2scan": {"lattice_angstrom": [[0.0, 5.676, 0.0], [-12.04, 0.0, 0.0], [5.811, 1.171, 44.761]], "species": ["Ta", "Ta", "Ta", "Ta", "Ta", "Ta", "Ta", "Ta", "C", "C", "C", "C", "C", "C", "C", "C", "Ta", "Ta", "Ta", "Ta", "Ta", "Ta", "Ta", "Ta", "Ge", "Ge", "Ge", "Ge", "Ge", "Ge", "Ge", "Ge", "Ge", "Ge", "Ge", "Ge", "Ge", "Ge", "Ge", "Ge", "Ge", "Ge", "Ge", "Ge", "Ge", "Ge", "Ge", "Ge", "Ge", "Ge", "Ge", "Ge", "Ge", "Ge", "Ge", "Ge", "Ge", "Ge", "Ge", "Ge", "Ge", "Ge", "Ge", "Ge", "Ge", "Ge", "Ge", "Ge", "Ge", "Ge", "Ge", "Ge", "Ge", "Ge", "Ge", "Ge", "Ge", "Ge", "Ge", "Ge", "Ge", "Ge", "Ge", "Ge", "Ge", "Ge", "Ge", "Ge", "Ge", "Ge", "Ge", "Ge", "Ge", "Ge", "Ge", "Ge", "Ge", "Ge", "Ge", "Ge", "Ge", "Ge", "Ge", "Ge", "Ge", "Ta", "Ta", "Ta", "Ta", "Ta", "Ta", "Ta", "Ta", "C", "C", "C", "C", "C", "C", "C", "C", "Ta", "Ta", "Ta", "Ta", "Ta", "Ta", "Ta", "Ta", "Al", "Al", "Al", "Al", "Al", "Al", "Al", "Al", "Ta", "Ta", "Ta", "Ta", "Ta", "Ta", "Ta", "Ta", "C", "C", "C", "C", "C", "C", "C", "C", "Ta", "Ta", "Ta", "Ta", "Ta", "Ta", "Ta", "Ta", "Al", "Al", "Al", "Al", "Al", "Al", "Al", "Al"], "cartesian_positions_angstrom": [[-2.017, 4.907, -16.796], [-3.534, 2.049, -16.777], [-0.501, 2.05, -16.777], [-5.059, 4.895, -16.751], [-11.016, 4.896, -16.751], [-6.547, 2.058, -16.723], [-9.528, 2.059, -16.722], [-8.038, 4.887, -16.697], [-2.017, 2.985, -15.573], [-3.521, 0.174, -15.56], [-0.515, 0.172, -15.559], [-5.044, 2.998, -15.514], [-11.032, 2.997, -15.512], [-6.533, 0.179, -15.463], [-9.543, 0.179, -15.462], [-8.038, 3.0, -15.443], [-3.506, 3.97, -14.389], [-0.529, 3.968, -14.385], [-2.017, 1.117, -14.298], [-4.984, 1.116, -14.277], [-11.092, 1.113, -14.276], [-6.52, 3.969, -14.209], [-9.556, 3.969, -14.206], [-8.038, 1.124, -14.237], [-0.479, 2.308, -12.22], [-2.018, 4.903, -12.251], [-3.554, 2.315, -12.22], [-8.033, 4.968, -12.233], [-6.43, 2.134, -12.253], [-9.639, 2.133, -12.253], [-4.846, 4.847, -12.248], [-11.227, 4.845, -12.246], [-2.005, 1.473, -10.229], [-4.103, 5.679, -10.025], [-11.952, 5.676, -10.019], [-8.029, 5.646, -9.882], [-6.1, 1.445, -9.918], [-9.958, 1.443, -9.917], [-2.007, 2.811, -8.092], [-4.006, 4.24, -8.033], [-0.008, 4.238, -8.029], [-6.024, 2.873, -7.976], [-10.031, 2.872, -7.976], [-8.028, 4.218, -7.952], [-2.007, 1.419, -6.02], [-10.033, 1.419, -6.02], [-6.02, 1.419, -6.02], [0.0, 0.0, -6.02], [-8.027, 0.0, -6.02], [-4.013, 0.0, -6.02], [0.0, 4.257, -4.013], [-8.027, 4.257, -4.013], [-4.013, 4.257, -4.013], [-10.033, 2.838, -4.013], [-6.02, 2.838, -4.013], [-2.007, 2.838, -4.013], [-10.033, 1.419, -2.007], [-6.02, 1.419, -2.007], [-2.007, 1.419, -2.007], [-8.027, 0.0, -2.007], [-4.013, 0.0, -2.007], [0.0, 0.0, -2.007], [-8.027, 4.257, 0.0], [-4.013, 4.257, 0.0], [0.0, 4.257, 0.0], [-6.02, 2.838, 0.0], [-2.007, 2.838, 0.0], [-10.033, 2.838, 0.0], [-6.02, 1.419, 2.007], [-2.007, 1.419, 2.007], [-10.033, 1.419, 2.007], [-4.013, 0.0, 2.007], [0.0, 0.0, 2.007], [-8.027, 0.0, 2.007], [-4.013, 4.257, 4.013], [0.0, 4.257, 4.013], [-8.027, 4.257, 4.013], [-2.007, 2.838, 4.013], [-10.033, 2.838, 4.013], [-6.02, 2.838, 4.013], [-2.007, 1.419, 6.02], [-10.033, 1.419, 6.02], [-6.02, 1.419, 6.02], [0.0, 0.0, 6.02], [-8.027, 0.0, 6.02], [-4.013, 0.0, 6.02], [0.008, 4.236, 8.021], [-3.984, 4.269, 8.007], [-1.998, 2.874, 7.976], [-5.975, 2.865, 7.99], [-10.028, 2.791, 8.083], [-8.009, 4.184, 7.994], [-0.067, 5.646, 10.024], [-3.932, 5.71, 9.975], [-1.988, 1.506, 9.97], [-5.965, 1.397, 9.914], [-9.968, 1.224, 10.033], [-7.873, 5.54, 9.997], [-3.67, 4.911, 12.292], [-0.663, 4.919, 12.333], [-6.257, 1.913, 12.309], [-9.99, 1.779, 12.4], [-2.144, 2.391, 12.282], [-9.804, 4.778, 12.274], [-6.899, 4.899, 12.294], [-0.722, 3.216, 14.398], [-3.724, 3.212, 14.349], [-2.223, 0.441, 14.239], [-5.243, 0.373, 14.298], [-11.28, 0.352, 14.38], [-8.269, 0.481, 14.334], [-6.79, 3.27, 14.387], [-9.723, 3.242, 14.459], [-2.233, 4.178, 15.541], [-3.744, 1.35, 15.522], [-0.733, 1.352, 15.571], [-5.235, 4.19, 15.548], [-11.274, 4.18, 15.621], [-6.751, 1.329, 15.584], [-9.754, 1.316, 15.633], [-8.25, 4.24, 15.63], [-2.246, 2.263, 16.81], [-3.723, 5.145, 16.771], [-0.764, 5.146, 16.802], [-5.238, 2.307, 16.799], [-11.271, 2.305, 16.845], [-6.728, 5.157, 16.811], [-9.76, 5.157, 16.839], [-8.24, 2.301, 16.855], [-11.297, 0.479, 19.012], [-9.75, 3.322, 19.014], [-2.242, 0.46, 18.998], [-0.742, 3.327, 18.997], [-5.207, 0.488, 18.996], [-3.74, 3.33, 18.987], [-8.237, 0.479, 19.011], [-6.728, 3.33, 19.002], [-11.264, 2.297, 21.176], [-9.755, 5.139, 21.182], [-2.231, 2.288, 21.168], [-0.73, 5.132, 21.184], [-5.233, 2.296, 21.177], [-3.732, 5.13, 21.183], [-8.245, 2.297, 21.176], [-6.737, 5.138, 21.182], [-0.727, 1.349, 22.419], [-11.261, 4.184, 22.42], [-3.73, 1.347, 22.421], [-2.229, 4.181, 22.42], [-6.739, 1.348, 22.422], [-5.234, 4.182, 22.422], [-9.754, 1.348, 22.42], [-8.247, 4.185, 22.42], [-11.263, 0.401, 23.662], [-9.756, 3.236, 23.659], [-2.227, 0.402, 23.663], [-0.726, 3.236, 23.663], [-5.23, 0.399, 23.663], [-3.728, 3.236, 23.664], [-8.247, 0.399, 23.664], [-6.738, 3.236, 23.661], [-11.28, 2.205, 25.836], [-9.772, 5.047, 25.826], [-2.226, 2.191, 25.857], [-0.743, 5.039, 25.847], [-5.212, 2.204, 25.838], [-3.709, 5.039, 25.848], [-8.247, 2.218, 25.817], [-6.719, 5.048, 25.827]]}}, {"contact_face": "(0001)", "contact_strains_percent": [6.5, 4.4], "area_angstrom2": 91.1, "formula": "C40Al30Ge107Ta80", "electron_barrier_eV": 0.42, "hole_barrier_eV": 0.23, "interface_energy_J_per_m2": 0.48, "k_mesh": [6, 2, 1], "largest_force_eV_per_angstrom": 0.09, "relaxation_settled": true, "thickest_mixed_layer_angstrom": 0.0, "contact_atoms": 150, "contact_atoms_over_3.6_angstrom_from_the_semiconductors": 125, "structure_from_the_learned_potential": {"lattice_angstrom": [[0.0, 5.676, 0.0], [-16.053, 0.0, 0.0], [-0.844, 2.789, 50.843]], "species": ["Ta", "Ta", "Ta", "Ta", "Ta", "Ta", "Ta", "Ta", "Ta", "Ta", "C", "C", "C", "C", "C", "C", "C", "C", "C", "C", "Ta", "Ta", "Ta", "Ta", "Ta", "Ta", "Ta", "Ta", "Ta", "Ta", "Ge", "Ge", "Ge", "Ge", "Ge", "Ge", "Ge", "Ge", "Ge", "Ge", "Ge", "Ge", "Ge", "Ge", "Ge", "Ge", "Ge", "Ge", "Ge", "Ge", "Ge", "Ge", "Ge", "Ge", "Ge", "Ge", "Ge", "Ge", "Ge", "Ge", "Ge", "Ge", "Ge", "Ge", "Ge", "Ge", "Ge", "Ge", "Ge", "Ge", "Ge", "Ge", "Ge", "Ge", "Ge", "Ge", "Ge", "Ge", "Ge", "Ge", "Ge", "Ge", "Ge", "Ge", "Ge", "Ge", "Ge", "Ge", "Ge", "Ge", "Ge", "Ge", "Ge", "Ge", "Ge", "Ge", "Ge", "Ge", "Ge", "Ge", "Ge", "Ge", "Ge", "Ge", "Ge", "Ge", "Ge", "Ge", "Ge", "Ge", "Ge", "Ge", "Ge", "Ge", "Ge", "Ge", "Ge", "Ge", "Ge", "Ge", "Ge", "Ge", "Ge", "Ge", "Ge", "Ge", "Ge", "Ge", "Ge", "Ge", "Ge", "Ge", "Ge", "Ge", "Ge", "Ge", "Ge", "Ta", "Ta", "Ta", "Ta", "Ta", "Ta", "Ta", "Ta", "Ta", "Ta", "C", "C", "C", "C", "C", "C", "C", "C", "C", "C", "Ta", "Ta", "Ta", "Ta", "Ta", "Ta", "Ta", "Ta", "Ta", "Ta", "Al", "Al", "Al", "Al", "Al", "Al", "Al", "Al", "Al", "Al", "Ta", "Ta", "Ta", "Ta", "Ta", "Ta", "Ta", "Ta", "Ta", "Ta", "C", "C", "C", "C", "C", "C", "C", "C", "C", "C", "Ta", "Ta", "Ta", "Ta", "Ta", "Ta", "Ta", "Ta", "Ta", "Ta", "Al", "Al", "Al", "Al", "Al", "Al", "Al", "Al", "Al", "Al", "Ta", "Ta", "Ta", "Ta", "Ta", "Ta", "Ta", "Ta", "Ta", "Ta", "C", "C", "C", "C", "C", "C", "C", "C", "C", "C", "Ta", "Ta", "Ta", "Ta", "Ta", "Ta", "Ta", "Ta", "Ta", "Ta", "Al", "Al", "Al", "Al", "Al", "Al", "Al", "Al", "Al", "Al"], "cartesian_positions_angstrom": [[-4.004, 2.142, -16.86], [-5.654, 5.008, -16.779], [-2.356, 5.007, -16.78], [-7.276, 2.141, -16.693], [-0.731, 2.136, -16.694], [-8.882, 4.992, -16.567], [-15.173, 4.989, -16.572], [-10.431, 2.174, -16.484], [-12.026, 5.007, -16.473], [-13.621, 2.172, -16.486], [-4.002, 0.297, -15.708], [-5.608, 3.073, -15.666], [-2.394, 3.066, -15.667], [-7.174, 0.266, -15.523], [-0.828, 0.266, -15.526], [-8.784, 3.089, -15.373], [-15.265, 3.085, -15.379], [-10.414, 0.295, -15.294], [-13.637, 0.294, -15.296], [-12.026, 3.149, -15.28], [-3.998, 4.038, -14.606], [-7.115, 4.045, -14.385], [-0.886, 4.045, -14.398], [-2.483, 1.262, -14.409], [-5.522, 1.265, -14.414], [-8.681, 1.157, -14.216], [-15.37, 1.156, -14.221], [-12.025, 1.254, -14.134], [-10.381, 4.071, -14.116], [-13.673, 4.073, -14.118], [-4.018, 5.454, -12.508], [-6.961, 2.305, -12.32], [-12.031, 5.056, -12.269], [-1.04, 2.308, -12.328], [-4.02, 2.508, -12.332], [-9.991, 2.272, -12.178], [-8.473, 4.611, -12.192], [-15.589, 4.618, -12.197], [-14.093, 2.29, -12.173], [-6.191, 1.48, -10.099], [-1.838, 1.49, -10.111], [-4.013, 0.229, -10.134], [-8.126, 5.619, -9.97], [-12.037, 5.66, -9.962], [-15.954, 5.622, -9.976], [-10.077, 1.414, -9.926], [-14.0, 1.413, -9.926], [-4.011, 4.312, -8.147], [-6.029, 2.86, -8.056], [-1.996, 2.859, -8.058], [-8.041, 4.229, -7.991], [-16.039, 4.232, -7.994], [-12.04, 4.235, -7.995], [-10.042, 2.855, -7.982], [-14.039, 2.855, -7.983], [-14.047, 1.419, -6.02], [-10.033, 1.419, -6.02], [-6.02, 1.419, -6.02], [-2.007, 1.419, -6.02], [-12.04, 0.0, -6.02], [-8.027, 0.0, -6.02], [-4.013, 0.0, -6.02], [0.0, 0.0, -6.02], [-12.04, 4.257, -4.013], [-8.027, 4.257, -4.013], [-4.013, 4.257, -4.013], [0.0, 4.257, -4.013], [-10.033, 2.838, -4.013], [-6.02, 2.838, -4.013], [-2.007, 2.838, -4.013], [-14.047, 2.838, -4.013], [-10.033, 1.419, -2.007], [-6.02, 1.419, -2.007], [-2.007, 1.419, -2.007], [-14.047, 1.419, -2.007], [-8.027, 0.0, -2.007], [-4.013, 0.0, -2.007], [0.0, 0.0, -2.007], [-12.04, 0.0, -2.007], [-8.027, 4.257, 0.0], [-4.013, 4.257, 0.0], [0.0, 4.257, 0.0], [-12.04, 4.257, 0.0], [-6.02, 2.838, 0.0], [-2.007, 2.838, 0.0], [-14.047, 2.838, 0.0], [-10.033, 2.838, 0.0], [-6.02, 1.419, 2.007], [-2.007, 1.419, 2.007], [-14.047, 1.419, 2.007], [-10.033, 1.419, 2.007], [-4.013, 0.0, 2.007], [0.0, 0.0, 2.007], [-12.04, 0.0, 2.007], [-8.027, 0.0, 2.007], [-4.013, 4.257, 4.013], [0.0, 4.257, 4.013], [-12.04, 4.257, 4.013], [-8.027, 4.257, 4.013], [-2.007, 2.838, 4.013], [-14.047, 2.838, 4.013], [-10.033, 2.838, 4.013], [-6.02, 2.838, 4.013], [-2.007, 1.419, 6.02], [-14.047, 1.419, 6.02], [-10.033, 1.419, 6.02], [-6.02, 1.419, 6.02], [0.0, 0.0, 6.02], [-12.04, 0.0, 6.02], [-8.027, 0.0, 6.02], [-4.013, 0.0, 6.02], [-8.028, 4.217, 7.956], [-10.009, 2.842, 7.981], [-6.048, 2.841, 7.982], [-4.054, 4.22, 8.005], [-12.002, 4.223, 8.002], [-14.037, 2.872, 8.05], [-2.017, 2.869, 8.057], [-0.0, 4.322, 8.164], [-8.031, 5.615, 9.909], [-9.955, 1.421, 9.941], [-6.105, 1.42, 9.944], [-4.155, 5.631, 9.986], [-11.907, 5.636, 9.982], [-13.88, 1.419, 10.037], [-2.179, 1.415, 10.048], [-16.047, 0.07, 10.307], [-8.037, 4.638, 12.144], [-6.56, 2.243, 12.19], [-9.509, 2.241, 12.188], [-1.426, 4.658, 12.272], [-14.705, 4.647, 12.274], [-0.026, 2.257, 12.35], [-13.207, 2.136, 12.296], [-2.872, 2.144, 12.306], [-4.556, 5.036, 12.305], [-11.513, 5.041, 12.297], [-9.719, 4.046, 14.149], [-6.365, 4.041, 14.158], [-4.77, 1.202, 14.208], [-11.321, 1.21, 14.194], [-8.041, 1.151, 14.168], [-12.941, 4.014, 14.283], [-3.153, 4.003, 14.312], [-14.541, 1.162, 14.397], [-1.555, 1.151, 14.406], [-0.024, 4.015, 14.518], [-8.044, 3.079, 15.292], [-9.673, 0.25, 15.333], [-6.417, 0.244, 15.342], [-11.266, 3.086, 15.389], [-4.827, 3.074, 15.408], [-12.857, 0.226, 15.465], [-3.233, 0.218, 15.484], [-14.453, 3.029, 15.594], [-1.634, 3.02, 15.608], [-0.017, 0.22, 15.661], [-8.051, 4.944, 16.495], [-9.632, 2.131, 16.51], [-6.469, 2.127, 16.52], [-11.22, 4.968, 16.564], [-4.878, 4.961, 16.581], [-12.802, 2.112, 16.638], [-3.29, 2.102, 16.656], [-14.408, 4.946, 16.737], [-1.678, 4.942, 16.75], [-0.016, 2.097, 16.796], [-8.067, 1.164, 18.733], [-6.518, 3.994, 18.741], [-11.153, 1.161, 18.764], [-9.608, 3.999, 18.743], [-14.334, 1.17, 18.813], [-12.716, 3.986, 18.789], [-1.733, 1.164, 18.812], [-0.004, 4.014, 18.824], [-4.958, 1.154, 18.76], [-3.371, 3.978, 18.786], [-8.053, 4.958, 20.95], [-6.469, 2.116, 20.942], [-11.222, 4.96, 20.956], [-9.635, 2.123, 20.958], [-14.437, 4.95, 20.901], [-12.819, 2.118, 20.944], [-1.658, 4.942, 20.887], [-0.02, 2.106, 20.877], [-4.878, 4.948, 20.931], [-3.278, 2.106, 20.92], [-9.636, 0.242, 22.134], [-8.045, 3.078, 22.129], [-12.844, 0.228, 22.1], [-11.232, 3.078, 22.128], [-0.027, 0.212, 22.042], [-14.465, 3.058, 22.063], [-3.253, 0.211, 22.077], [-1.64, 3.048, 22.051], [-6.454, 0.231, 22.117], [-4.86, 3.062, 22.102], [-8.036, 1.184, 23.3], [-6.437, 4.017, 23.287], [-11.254, 1.186, 23.291], [-9.64, 4.026, 23.306], [-14.486, 1.172, 23.23], [-12.873, 4.019, 23.262], [-1.632, 1.163, 23.224], [-0.034, 4.004, 23.217], [-4.838, 1.172, 23.268], [-3.235, 4.005, 23.247], [-8.008, 4.974, 25.433], [-6.404, 2.127, 25.439], [-11.285, 4.978, 25.404], [-9.639, 2.133, 25.42], [-14.522, 4.974, 25.387], [-12.916, 2.136, 25.392], [-1.647, 4.959, 25.405], [-0.06, 2.124, 25.392], [-4.816, 4.963, 25.434], [-3.233, 2.115, 25.422], [-8.05, 1.178, 27.566], [-6.437, 4.008, 27.597], [-11.282, 1.191, 27.518], [-9.668, 4.025, 27.531], [-14.481, 1.185, 27.533], [-12.884, 4.029, 27.518], [-1.629, 1.168, 27.576], [-0.026, 4.015, 27.55], [-4.834, 1.162, 27.612], [-3.233, 4.002, 27.6], [-9.691, 0.236, 28.696], [-8.08, 3.067, 28.724], [-12.874, 0.244, 28.692], [-11.288, 3.085, 28.685], [0.001, 0.224, 28.718], [-14.459, 3.076, 28.701], [-3.218, 0.202, 28.773], [-1.602, 3.053, 28.742], [-6.456, 0.21, 28.764], [-4.836, 3.049, 28.781], [-8.113, 4.954, 29.892], [-6.489, 2.106, 29.916], [-11.291, 4.962, 29.871], [-9.71, 2.121, 29.867], [-14.447, 4.956, 29.883], [-12.869, 2.125, 29.878], [-1.576, 4.945, 29.908], [0.022, 2.112, 29.888], [-4.843, 4.941, 29.951], [-3.198, 2.101, 29.925], [-8.237, 1.169, 32.034], [-6.586, 3.989, 31.991], [-11.333, 1.159, 32.1], [-9.805, 3.97, 32.071], [-14.402, 1.155, 32.103], [-12.866, 4.008, 32.114], [-1.464, 1.16, 32.039], [0.118, 3.967, 32.076], [-4.851, 1.196, 31.978], [-3.118, 3.984, 31.995]]}, "structure_relaxed_in_r2scan": {"lattice_angstrom": [[0.0, 5.676, 0.0], [-16.053, 0.0, 0.0], [-0.811, 2.822, 50.906]], "species": ["Ta", "Ta", "Ta", "Ta", "Ta", "Ta", "Ta", "Ta", "Ta", "Ta", "C", "C", "C", "C", "C", "C", "C", "C", "C", "C", "Ta", "Ta", "Ta", "Ta", "Ta", "Ta", "Ta", "Ta", "Ta", "Ta", "Ge", "Ge", "Ge", "Ge", "Ge", "Ge", "Ge", "Ge", "Ge", "Ge", "Ge", "Ge", "Ge", "Ge", "Ge", "Ge", "Ge", "Ge", "Ge", "Ge", "Ge", "Ge", "Ge", "Ge", "Ge", "Ge", "Ge", "Ge", "Ge", "Ge", "Ge", "Ge", "Ge", "Ge", "Ge", "Ge", "Ge", "Ge", "Ge", "Ge", "Ge", "Ge", "Ge", "Ge", "Ge", "Ge", "Ge", "Ge", "Ge", "Ge", "Ge", "Ge", "Ge", "Ge", "Ge", "Ge", "Ge", "Ge", "Ge", "Ge", "Ge", "Ge", "Ge", "Ge", "Ge", "Ge", "Ge", "Ge", "Ge", "Ge", "Ge", "Ge", "Ge", "Ge", "Ge", "Ge", "Ge", "Ge", "Ge", "Ge", "Ge", "Ge", "Ge", "Ge", "Ge", "Ge", "Ge", "Ge", "Ge", "Ge", "Ge", "Ge", "Ge", "Ge", "Ge", "Ge", "Ge", "Ge", "Ge", "Ge", "Ge", "Ge", "Ge", "Ge", "Ge", "Ge", "Ge", "Ta", "Ta", "Ta", "Ta", "Ta", "Ta", "Ta", "Ta", "Ta", "Ta", "C", "C", "C", "C", "C", "C", "C", "C", "C", "C", "Ta", "Ta", "Ta", "Ta", "Ta", "Ta", "Ta", "Ta", "Ta", "Ta", "Al", "Al", "Al", "Al", "Al", "Al", "Al", "Al", "Al", "Al", "Ta", "Ta", "Ta", "Ta", "Ta", "Ta", "Ta", "Ta", "Ta", "Ta", "C", "C", "C", "C", "C", "C", "C", "C", "C", "C", "Ta", "Ta", "Ta", "Ta", "Ta", "Ta", "Ta", "Ta", "Ta", "Ta", "Al", "Al", "Al", "Al", "Al", "Al", "Al", "Al", "Al", "Al", "Ta", "Ta", "Ta", "Ta", "Ta", "Ta", "Ta", "Ta", "Ta", "Ta", "C", "C", "C", "C", "C", "C", "C", "C", "C", "C", "Ta", "Ta", "Ta", "Ta", "Ta", "Ta", "Ta", "Ta", "Ta", "Ta", "Al", "Al", "Al", "Al", "Al", "Al", "Al", "Al", "Al", "Al"], "cartesian_positions_angstrom": [[-4.014, 2.066, -16.786], [-5.644, 4.914, -16.758], [-2.383, 4.913, -16.758], [-7.253, 2.06, -16.71], [-0.774, 2.06, -16.711], [-8.87, 4.939, -16.618], [-15.211, 4.939, -16.62], [-10.441, 2.112, -16.552], [-12.04, 4.957, -16.532], [-13.639, 2.112, -16.554], [-4.014, 0.205, -15.634], [-5.628, 2.984, -15.599], [-2.398, 2.983, -15.599], [-7.218, 0.182, -15.502], [-0.808, 0.182, -15.503], [-8.801, 3.024, -15.409], [-15.278, 3.023, -15.41], [-10.434, 0.24, -15.341], [-13.647, 0.238, -15.343], [-12.04, 3.066, -15.316], [-4.012, 3.971, -14.514], [-7.168, 3.939, -14.386], [-0.857, 3.938, -14.384], [-2.446, 1.132, -14.388], [-5.582, 1.134, -14.386], [-8.738, 1.078, -14.211], [-15.34, 1.079, -14.213], [-12.041, 1.218, -14.149], [-10.399, 4.037, -14.152], [-13.682, 4.034, -14.153], [-4.014, 5.42, -12.445], [-6.966, 2.213, -12.338], [-12.043, 5.041, -12.26], [-1.066, 2.214, -12.34], [-4.018, 2.376, -12.349], [-10.158, 2.241, -12.229], [-8.472, 4.746, -12.256], [-15.612, 4.758, -12.259], [-13.918, 2.24, -12.229], [-6.197, 1.454, -10.07], [-1.83, 1.454, -10.07], [-4.013, 0.22, -10.076], [-8.15, 5.618, -9.971], [-12.041, 5.661, -9.933], [-15.931, 5.619, -9.971], [-10.084, 1.423, -9.932], [-13.997, 1.425, -9.932], [-4.013, 4.292, -8.118], [-6.043, 2.853, -8.048], [-1.984, 2.852, -8.049], [-8.049, 4.23, -7.985], [-16.032, 4.23, -7.985], [-12.04, 4.23, -7.978], [-10.045, 2.852, -7.979], [-14.035, 2.852, -7.979], [-14.047, 1.419, -6.02], [-10.033, 1.419, -6.02], [-6.02, 1.419, -6.02], [-2.007, 1.419, -6.02], [-12.04, 0.0, -6.02], [-8.027, 0.0, -6.02], [-4.013, 0.0, -6.02], [0.0, 0.0, -6.02], [-12.04, 4.257, -4.013], [-8.027, 4.257, -4.013], [-4.013, 4.257, -4.013], [0.0, 4.257, -4.013], [-10.033, 2.838, -4.013], [-6.02, 2.838, -4.013], [-2.007, 2.838, -4.013], [-14.047, 2.838, -4.013], [-10.033, 1.419, -2.007], [-6.02, 1.419, -2.007], [-2.007, 1.419, -2.007], [-14.047, 1.419, -2.007], [-8.027, 0.0, -2.007], [-4.013, 0.0, -2.007], [0.0, 0.0, -2.007], [-12.04, 0.0, -2.007], [-8.027, 4.257, 0.0], [-4.013, 4.257, 0.0], [0.0, 4.257, 0.0], [-12.04, 4.257, 0.0], [-6.02, 2.838, 0.0], [-2.007, 2.838, 0.0], [-14.047, 2.838, 0.0], [-10.033, 2.838, 0.0], [-6.02, 1.419, 2.007], [-2.007, 1.419, 2.007], [-14.047, 1.419, 2.007], [-10.033, 1.419, 2.007], [-4.013, 0.0, 2.007], [0.0, 0.0, 2.007], [-12.04, 0.0, 2.007], [-8.027, 0.0, 2.007], [-4.013, 4.257, 4.013], [0.0, 4.257, 4.013], [-12.04, 4.257, 4.013], [-8.027, 4.257, 4.013], [-2.007, 2.838, 4.013], [-14.047, 2.838, 4.013], [-10.033, 2.838, 4.013], [-6.02, 2.838, 4.013], [-2.007, 1.419, 6.02], [-14.047, 1.419, 6.02], [-10.033, 1.419, 6.02], [-6.02, 1.419, 6.02], [0.0, 0.0, 6.02], [-12.04, 0.0, 6.02], [-8.027, 0.0, 6.02], [-4.013, 0.0, 6.02], [-8.027, 4.218, 7.963], [-10.017, 2.842, 7.979], [-6.037, 2.843, 7.979], [-4.044, 4.226, 7.983], [-12.009, 4.226, 7.981], [-14.029, 2.873, 8.038], [-2.023, 2.872, 8.04], [0.001, 4.318, 8.147], [-8.028, 5.629, 9.919], [-9.958, 1.412, 9.932], [-6.098, 1.414, 9.932], [-4.158, 5.624, 9.96], [-11.897, 5.623, 9.957], [-13.845, 1.442, 10.023], [-2.203, 1.438, 10.027], [-16.047, 0.174, 10.187], [-8.034, 4.915, 12.234], [-6.305, 2.172, 12.236], [-9.755, 2.17, 12.236], [-1.396, 4.869, 12.302], [-14.714, 4.843, 12.295], [0.007, 2.192, 12.313], [-13.096, 2.14, 12.294], [-2.963, 2.149, 12.293], [-4.544, 4.831, 12.261], [-11.526, 4.83, 12.26], [-9.686, 3.981, 14.146], [-6.385, 3.982, 14.148], [-4.743, 1.094, 14.226], [-11.326, 1.092, 14.222], [-8.034, 1.132, 14.166], [-12.93, 3.947, 14.332], [-3.144, 3.948, 14.34], [-14.504, 1.125, 14.382], [-1.568, 1.128, 14.383], [-0.013, 3.982, 14.492], [-8.035, 3.012, 15.314], [-9.65, 0.205, 15.343], [-6.42, 0.205, 15.345], [-11.27, 3.005, 15.397], [-4.803, 3.004, 15.402], [-12.856, 0.168, 15.49], [-3.215, 0.169, 15.494], [-14.455, 2.986, 15.583], [-1.617, 2.985, 15.587], [-0.01, 0.181, 15.617], [-8.036, 4.909, 16.529], [-9.636, 2.086, 16.558], [-6.436, 2.084, 16.561], [-11.208, 4.91, 16.601], [-4.864, 4.91, 16.605], [-12.821, 2.057, 16.688], [-3.249, 2.056, 16.692], [-14.422, 4.907, 16.751], [-1.65, 4.908, 16.754], [-0.008, 2.06, 16.778], [-8.037, 1.107, 18.734], [-6.479, 3.952, 18.753], [-11.183, 1.098, 18.773], [-9.595, 3.953, 18.752], [-14.402, 1.113, 18.844], [-12.761, 3.95, 18.81], [-1.666, 1.112, 18.846], [-0.008, 3.958, 18.85], [-4.888, 1.095, 18.776], [-3.309, 3.947, 18.812], [-8.034, 4.93, 20.931], [-6.447, 2.089, 20.929], [-11.213, 4.925, 20.941], [-9.621, 2.092, 20.93], [-14.437, 4.915, 20.941], [-12.82, 2.082, 20.943], [-1.636, 4.912, 20.941], [-0.01, 2.075, 20.939], [-4.857, 4.92, 20.941], [-3.252, 2.077, 20.943], [-9.626, 0.192, 22.128], [-8.034, 3.028, 22.127], [-12.832, 0.181, 22.122], [-11.224, 3.024, 22.127], [-0.01, 0.171, 22.117], [-14.446, 3.011, 22.118], [-3.24, 0.174, 22.126], [-1.628, 3.007, 22.12], [-6.442, 0.188, 22.129], [-4.845, 3.017, 22.13], [-8.033, 1.12, 23.319], [-6.438, 3.954, 23.322], [-11.231, 1.121, 23.313], [-9.629, 3.959, 23.319], [-14.452, 1.112, 23.298], [-12.839, 3.955, 23.303], [-1.622, 1.107, 23.302], [-0.011, 3.946, 23.296], [-4.839, 1.114, 23.317], [-3.234, 3.947, 23.31], [-8.03, 4.926, 25.459], [-6.426, 2.082, 25.462], [-11.247, 4.928, 25.445], [-9.637, 2.092, 25.453], [-14.46, 4.922, 25.436], [-12.856, 2.092, 25.44], [-1.615, 4.914, 25.445], [-0.011, 2.08, 25.439], [-4.824, 4.916, 25.46], [-3.218, 2.073, 25.454], [-8.048, 1.115, 27.597], [-6.435, 3.948, 27.602], [-11.258, 1.123, 27.578], [-9.655, 3.959, 27.587], [-14.448, 1.119, 27.575], [-12.853, 3.962, 27.58], [-1.599, 1.109, 27.59], [0.005, 3.953, 27.583], [-4.823, 1.105, 27.605], [-3.211, 3.944, 27.598], [-9.662, 0.186, 28.772], [-8.057, 3.018, 28.778], [-12.852, 0.195, 28.77], [-11.259, 3.033, 28.77], [0.011, 0.181, 28.77], [-14.446, 3.03, 28.769], [-3.206, 0.164, 28.78], [-1.591, 3.013, 28.774], [-6.44, 0.167, 28.782], [-4.822, 3.008, 28.782], [-8.067, 4.919, 29.961], [-6.451, 2.073, 29.953], [-11.266, 4.936, 29.967], [-9.674, 2.088, 29.958], [-14.439, 4.934, 29.967], [-12.852, 2.096, 29.966], [-1.581, 4.915, 29.96], [0.025, 2.083, 29.958], [-4.822, 4.908, 29.964], [-3.196, 2.071, 29.952], [-8.123, 1.12, 32.091], [-6.484, 3.929, 32.054], [-11.298, 1.12, 32.152], [-9.724, 3.945, 32.121], [-14.404, 1.119, 32.152], [-12.85, 3.963, 32.165], [-1.527, 1.116, 32.09], [0.075, 3.943, 32.12], [-4.823, 1.129, 32.044], [-3.164, 3.927, 32.053]]}}], "notes_on_the_results": {"notes": ["the relaxation of cell 2 stopped before it had settled, so those values aren't a fully relaxed interface's", "at electron barriers under 0.28 eV the Fermi level is inside r²SCAN's own conduction band, whose electrons may hold the barrier up", "the search could add or remove atoms at the chemical potentials given, as if from a reservoir, and the interface energy includes what that gained; had the two crystals been their only source, with pure elements left over, the same cells would give 1.31 J/m², or less if those elements reacted in turn"]}, "run_times": ["structure search with the learned potential PET-MAD, 4 runs (169 to 271 atoms): 875 to 1,413 s each on 16 vCPUs (AMD EPYC).", "r²SCAN relaxation in our DFT code, 2 runs (257 to 271 atoms): 698 to 966 s each on 60 vCPUs (Intel Xeon).", "r²SCAN single point in our DFT code (271 atoms): 553 s on 60 vCPUs (AMD EPYC).", "r²SCAN relaxation in our DFT code (169 atoms): 832 s on 16 vCPUs (AMD EPYC).", "r²SCAN single point in our DFT code, 2 runs (169 to 257 atoms): 259 to 542 s each on 60 vCPUs (AMD EPYC, Intel Xeon)."]}